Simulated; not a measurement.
{"formula": "Cs2CoSiO4", "space_group": "Cmc2_1", "property": "infrared spectrum", "method": {"name": "r²SCAN+U (U = 2.3 eV on Co), from the harmonic vibrations at Γ and the Born charges, with those charges from Berry phases, and with the electronic permittivity in HSE06", "program": "dft", "known_error": "In our tests of r²SCAN on 200 measured infrared and Raman lines of 41 crystals, half of the frequencies were within 1.6% and nine in ten within 7%, soft ones worst, but no intensity was compared with a measurement; none of those tests was on a magnet."}, "notes": ["In our tests HSE06's electronic permittivity was 5% below the measured one in MnO, and 7 to 25% below PBEsol+U's in four oxides.", "By symmetry, the optical modes are 9A2, seen in Raman spectra alone; and 14A1 + 8B1 + 14B2, seen in both Raman and infrared spectra.", "Only a few kinds of bond are examined in naming a mode's motion, so it may also stretch others.", "The magnetic order has less symmetry than the atoms, and the modes are averaged over its domains, so any splitting that it causes is left out.", "The lines are at their harmonic, transverse frequencies. Stability away from Γ wasn't calculated. Intensities are areas, averaged over directions and for a mole of the formula as it's written. A relative one has the largest as 100, and is null where symmetry forbids the line. Brackets give the direction of the field that is absorbed. Only the main shares of the kinetic energy are given.", "The remaining notes are on the crystal's structure and ground state.", "In our tests on oxides, the gap in r²SCAN with a U missed measured ones by 0.5 eV on average, and was about as often too wide as too narrow.", "r²SCAN+U can choose the wrong magnetic order, or give one to a crystal that really has none."], "structure": {"cell": {"a": 5.84, "b": 12.488, "c": 8.148}, "sites": [["Cs", "4a", 0, 0.0742, 0], ["Cs", "4a", 0, 0.4068, 0.8536], ["Co", "4a", 0, 0.2069, 0.5788], ["Si", "4a", 0, 0.3025, 0.2929], ["O", "4a", 0, 0.1731, 0.3347], ["O", "4a", 0, 0.3554, 0.479], ["O", "8b", 0.2277, 0.3408, 0.1925]], "relaxed_in": "r²SCAN+U (U = 2.3 eV on Co)", "starting_structure": "a measured one from the Crystallography Open Database"}, "values": {"infrared_active_lines": 36, "strongest_line_cm-1": 893, "its_intensity_km_per_mol": 1181, "total_intensity_km_per_mol": 4097, "highest_polar_longitudinal_frequency_cm-1": 973, "lines": [{"frequency_cm-1": 49, "symmetry": "A2", "relative_intensity": null, "raman_active": true, "kinetic_energy": "Cs 81%"}, {"frequency_cm-1": 52, "symmetry": "A1 (∥ c)", "relative_intensity": 0, "raman_active": true, "kinetic_energy": "Cs 98%"}, {"frequency_cm-1": 58, "symmetry": "B2 (∥ b)", "relative_intensity": 0, "raman_active": true, "kinetic_energy": "Cs 100%"}, {"frequency_cm-1": 62, "symmetry": "A1 (∥ c)", "relative_intensity": 0, "raman_active": true, "kinetic_energy": "Cs 98%"}, {"frequency_cm-1": 68, "symmetry": "A2", "relative_intensity": null, "raman_active": true, "kinetic_energy": "Cs 54%, O 23%, Co 18%"}, {"frequency_cm-1": 74, "symmetry": "B2 (∥ b)", "relative_intensity": 2, "raman_active": true, "kinetic_energy": "Cs 83%"}, {"frequency_cm-1": 76, "symmetry": "A1 (∥ c)", "relative_intensity": 0, "raman_active": true, "kinetic_energy": "Cs 96%"}, {"frequency_cm-1": 80, "symmetry": "B2 (∥ b)", "relative_intensity": 0, "raman_active": true, "kinetic_energy": "Cs 98%"}, {"frequency_cm-1": 86, "symmetry": "B1 (∥ a)", "relative_intensity": 0, "raman_active": true, "kinetic_energy": "Cs 86%"}, {"frequency_cm-1": 90, "symmetry": "B2 (∥ b)", "relative_intensity": 6, "raman_active": true, "kinetic_energy": "Cs 50%, O 27%"}, {"frequency_cm-1": 90, "symmetry": "A2", "relative_intensity": null, "raman_active": true, "kinetic_energy": "Cs 48%, O 33%"}, {"frequency_cm-1": 91, "symmetry": "A1 (∥ c)", "relative_intensity": 6, "raman_active": true, "kinetic_energy": "Cs 35%, O 28%, Co 25%"}, {"frequency_cm-1": 92, "symmetry": "B1 (∥ a)", "relative_intensity": 5, "raman_active": true, "kinetic_energy": "Cs 37%, O 30%, Co 25%"}, {"frequency_cm-1": 122, "symmetry": "A1 (∥ c)", "relative_intensity": 0, "raman_active": true, "kinetic_energy": "Co 72%, O 22%"}, {"frequency_cm-1": 128, "symmetry": "B1 (∥ a)", "relative_intensity": 0, "raman_active": true, "kinetic_energy": "O 86%", "motion": "turns SiO₄ groups"}, {"frequency_cm-1": 130, "symmetry": "A2", "relative_intensity": null, "raman_active": true, "kinetic_energy": "O 74%", "motion": "turns SiO₄ groups"}, {"frequency_cm-1": 144, "symmetry": "B1 (∥ a)", "relative_intensity": 3, "raman_active": true, "kinetic_energy": "O 87%", "motion": "turns SiO₄ groups"}, {"frequency_cm-1": 152, "symmetry": "B2 (∥ b)", "relative_intensity": 0, "raman_active": true, "kinetic_energy": "Co 75%, O 17%"}, {"frequency_cm-1": 163, "symmetry": "A1 (∥ c)", "relative_intensity": 0, "raman_active": true, "kinetic_energy": "O 61%, Si 30%", "motion": "shifts SiO₄ groups"}, {"frequency_cm-1": 169, "symmetry": "A2", "relative_intensity": null, "raman_active": true, "kinetic_energy": "O 73%, Co 16%", "motion": "turns SiO₄ groups"}, {"frequency_cm-1": 220, "symmetry": "B2 (∥ b)", "relative_intensity": 0, "raman_active": true, "kinetic_energy": "O 67%, Si 28%", "motion": "shifts SiO₄ groups"}, {"frequency_cm-1": 266, "symmetry": "A1 (∥ c)", "relative_intensity": 16, "raman_active": true, "kinetic_energy": "O 55%, Co 36%"}, {"frequency_cm-1": 266, "symmetry": "A2", "relative_intensity": null, "raman_active": true, "kinetic_energy": "O 79%, Co 19%"}, {"frequency_cm-1": 269, "symmetry": "B2 (∥ b)", "relative_intensity": 5, "raman_active": true, "kinetic_energy": "O 47%, Co 40%"}, {"frequency_cm-1": 277, "symmetry": "B1 (∥ a)", "relative_intensity": 14, "raman_active": true, "kinetic_energy": "O 71%, Co 25%"}, {"frequency_cm-1": 303, "symmetry": "A1 (∥ c)", "relative_intensity": 4, "raman_active": true, "kinetic_energy": "O 77%, Co 18%", "motion": "turns SiO₄ groups"}, {"frequency_cm-1": 313, "symmetry": "B2 (∥ b)", "relative_intensity": 0, "raman_active": true, "kinetic_energy": "O 62%, Co 35%", "motion": "turns SiO₄ groups"}, {"frequency_cm-1": 351, "symmetry": "B1 (∥ a)", "relative_intensity": 17, "raman_active": true, "kinetic_energy": "O 86%", "motion": "bends SiO₄ groups"}, {"frequency_cm-1": 355, "symmetry": "A2", "relative_intensity": null, "raman_active": true, "kinetic_energy": "O 90%", "motion": "bends SiO₄ groups"}, {"frequency_cm-1": 441, "symmetry": "B2 (∥ b)", "relative_intensity": 0, "raman_active": true, "kinetic_energy": "O 78%, Si 18%", "motion": "bends SiO₄ groups"}, {"frequency_cm-1": 445, "symmetry": "A1 (∥ c)", "relative_intensity": 4, "raman_active": true, "kinetic_energy": "O 70%, Co 19%", "motion": "bends SiO₄ groups"}, {"frequency_cm-1": 484, "symmetry": "A1 (∥ c)", "relative_intensity": 18, "raman_active": true, "kinetic_energy": "O 85%", "motion": "bends SiO₄ groups"}, {"frequency_cm-1": 495, "symmetry": "B2 (∥ b)", "relative_intensity": 10, "raman_active": true, "kinetic_energy": "O 86%", "motion": "bends SiO₄ groups"}, {"frequency_cm-1": 505, "symmetry": "B1 (∥ a)", "relative_intensity": 3, "raman_active": true, "kinetic_energy": "O 55%, Si 37%", "motion": "bends SiO₄ groups"}, {"frequency_cm-1": 508, "symmetry": "A2", "relative_intensity": null, "raman_active": true, "kinetic_energy": "O 55%, Si 35%", "motion": "bends SiO₄ groups"}, {"frequency_cm-1": 554, "symmetry": "A1 (∥ c)", "relative_intensity": 11, "raman_active": true, "kinetic_energy": "O 75%, Si 24%", "motion": "bends SiO₄ groups"}, {"frequency_cm-1": 556, "symmetry": "B2 (∥ b)", "relative_intensity": 7, "raman_active": true, "kinetic_energy": "O 84%", "motion": "bends SiO₄ groups"}, {"frequency_cm-1": 824, "symmetry": "B2 (∥ b)", "relative_intensity": 11, "raman_active": true, "kinetic_energy": "O 87%", "motion": "stretches Si–O"}, {"frequency_cm-1": 824, "symmetry": "A1 (∥ c)", "relative_intensity": 12, "raman_active": true, "kinetic_energy": "O 84%, Si 15%", "motion": "stretches Si–O"}, {"frequency_cm-1": 830, "symmetry": "A1 (∥ c)", "relative_intensity": 7, "raman_active": true, "kinetic_energy": "O 56%, Si 44%", "motion": "stretches Si–O antisymmetrically"}, {"frequency_cm-1": 838, "symmetry": "B2 (∥ b)", "relative_intensity": 28, "raman_active": true, "kinetic_energy": "O 56%, Si 44%", "motion": "stretches Si–O antisymmetrically"}, {"frequency_cm-1": 893, "symmetry": "B1 (∥ a)", "relative_intensity": 100, "raman_active": true, "kinetic_energy": "O 60%, Si 39%", "motion": "stretches Si–O antisymmetrically"}, {"frequency_cm-1": 895, "symmetry": "A2", "relative_intensity": null, "raman_active": true, "kinetic_energy": "O 60%, Si 40%", "motion": "stretches Si–O antisymmetrically"}, {"frequency_cm-1": 912, "symmetry": "A1 (∥ c)", "relative_intensity": 53, "raman_active": true, "kinetic_energy": "O 70%, Si 30%", "motion": "stretches Si–O antisymmetrically"}, {"frequency_cm-1": 967, "symmetry": "B2 (∥ b)", "relative_intensity": 6, "raman_active": true, "kinetic_energy": "O 64%, Si 35%", "motion": "stretches Si–O antisymmetrically"}]}, "ground_state": {"method": "r²SCAN+U", "program": "dft", "energy_above_hull_meV_per_atom": 0, "magnetic_order": "antiferromagnetic"}, "notes_on_the_results": {"notes": ["The Born charges, as means over directions and each element's atoms, are 1.37 for Cs, 1.92 for Co, 2.94 for Si and −1.90 for O. A line's dipole needn't follow from the mean Born charges, since their principal values run from 1.35 to 2.28 for Co, from 2.17 to 3.33 for Si and from −3.06 to −1.26 for O."]}, "run_times": {"this_property": ["r²SCAN+U finite-difference Γ-point phonons with their ground state (32 atoms, 24 k-points, spin-polarised): 16 min on 16 vCPUs (AMD EPYC).", "r²SCAN+U single point with Berry-phase polarisation, 30 runs (32 atoms, 36 k-points, spin-polarised): 17 to 65 s each on 16 vCPUs, summing to 23 min.", "r²SCAN+U single point with Berry-phase polarisation, 8 runs (32 atoms, 36 k-points, spin-polarised): 4 to 5 s each on one H100 GPU, summing to 38 s.", "r²SCAN+U single point with Berry-phase polarisation, 11 runs (32 atoms, 36 k-points, spin-polarised): 1.9 to 5.2 min each on 4 vCPUs, summing to 37 min.", "HSE06 single point (32 atoms, 6 k-points, spin-polarised): 7.5 min on 16 vCPUs (AMD EPYC).", "HSE06 DFPT permittivity and Born charges with their ground state (32 atoms, 6 k-points, further k-points of its own for the field's response, spin-polarised): 7.1 min on 32 vCPUs (AMD EPYC).", "Together these used 19 vCPU-hours and 38 s of an H100."]}}